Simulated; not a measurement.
{"formula": "Sr4As2O", "space_group": "I4/mmm", "property": "point defect", "of": {"defect": "interstitial O"}, "method": {"name": "r²SCAN+rVV10 supercell at one k-point, searched from several starting structures in PBEsol, relaxed in VASP, given its energies by single points in our DFT code, corrected for its size, and set against HSE06's band edges", "program": "VASP 6.6.1 for the supercells' structures, with our DFT code for their energies, our DFT code for the band edges and the permittivity, and pydefect 0.10.1 for the correction", "known_error": "This sort of defect wasn't checked systematically, but donors' levels deeper than 0.1 eV were 0.4 eV from measured ones on average, and anion vacancies' 0.6 eV; formation energies were 0.5 eV off for Schottky and Frenkel pairs, nearly all in halides, and a like calculation of neutral oxygen vacancies was 0.8 eV off. All those tests but the oxygen vacancies' had VASP's energies for the supercells, and not our DFT code's. The cells weren't relaxed again in our DFT code, which would usually change the energies only slightly."}, "notes": ["Charges from 0 to −2 were calculated, in a supercell of 56 atoms whose images lie 9.7 Å apart. There, at one mean-value k-point, away from Γ, VASP relaxed nine defect structures with PBEsol, and then, with r²SCAN+rVV10, the best at each charge that the defect held. A relaxation stops, often at its first step in the second functional, once it is predicted to gain under 4 meV more in the first or 8 meV in the second, and that gain is counted. One that runs out of steps may have up to 50 meV left. The size correction (after Kumagai and Oba) uses a static permittivity of 25 to 44 by axis.", "Only its likeliest places were calculated, so a lower one may have been missed. Only the nearest neighbours are listed, so longer bonds may be left out.", "The remaining notes are on the crystal's structure and ground state.", "The gap in r²SCAN+rVV10 is typically 20 to 30% too narrow, by our tests."], "values": {"host_band_gap_eV": 1.83, "stable_charges": [0, -2], "further_charges_may_be_stable": true, "transition_levels": [{"charges": "0/-2", "above_valence_band_eV": 0.76, "below_conduction_band_eV": 1.07}], "formation_energy_with_fermi_level_at_valence_band_top_eV": {"0": 1.87, "-2": 3.39}, "formation_energy_with_fermi_level_in_mid_gap_eV": 1.56, "growth_for_these_energies": {"favours_the_defect": "most", "chemical_potentials_from_elements_at_0_K_eV": {"O": -4.18}, "in_equilibrium_with": ["solid SrO from the Materials Project", "solid SrAs from the Materials Project"]}, "opposite_growth": {"chemical_potentials_from_elements_at_0_K_eV": {"O": -6.28}, "in_equilibrium_with": ["elemental Sr", "solid Sr₅As₃ from the Materials Project"], "adds_to_formation_energy_eV": 2.09}}, "structure": {"cell": {"a": 4.827, "c": 16.284}, "sites": [["Sr", "4c", 0, 0.5, 0], ["Sr", "4e", 0, 0, 0.1731], ["As", "4e", 0, 0, 0.364], ["O", "2a", 0, 0, 0]], "relaxed_in": "r²SCAN+rVV10", "starting_structure": "a calculated one from the Materials Project"}, "ground_state": {"method": "r²SCAN+rVV10", "program": "our DFT code", "energy_above_hull_meV_per_atom": 0, "magnetic_order": "none"}, "notes_on_the_results": {"notes": ["Aligned by the mean electrostatic potential, HSE06's valence-band top lies 0.24 eV below r²SCAN+rVV10's, and its conduction-band bottom 0.10 eV above r²SCAN+rVV10's, whose gap is 1.49 eV with the supercell's settings. Unless it is said below, a deep level stays put while those edges move, so its depth changes by that edge's shift.", "The formation energies and levels are from single points in our DFT code with r²SCAN+rVV10, at the same k-point, on the structures that VASP relaxed: the perfect cell's and the defect's at charges of 0, −1 and −2, and also as the trapped hole distorts it. The elements' energies are our DFT code's too, as the chemical potentials are. The structures, the spins, the orbitals that decide which states count and the relaxation that follows a capture are VASP's. So are r²SCAN's own gap and band edges above.", "The level (0/−2) takes more than one electron at once (negative U), and there the charge −1 lies 0.11 eV higher with its hole self-trapped (and its self-interaction taken out).", "At a charge of −2, it has 4 Sr at 2.33 Å. At a charge of 0, it has 1 As at 1.87 Å.", "From its element at 0 K, whatever else that would form, it costs 4.18 eV less.", "The following capture's numbers are only for information, and aren't settled, since one of its two states is never stable. At a charge of −1 the defect can capture an electron from the conduction-band bottom, which frees 1.18 eV. The atoms then move, by 13.5 amu^½ Å in mass-weighted distance, and give 0.88 eV to phonons, so the emission peaks at 0.30 eV. Of that relaxation, 0.08 eV is the correction for the cell's size, mostly for the ions' polarisation beyond it. The motion and its forces are only those within the cell. By the forces that set off that motion, the phonons' mean energy is 21 meV, and so the Huang–Rhys factor is 42. That makes the band 0.32 eV wide at half its height in the cold, and 0.52 eV at 300 K. The two states' parabolas cross 0.02 eV up, which is the classical barrier to capture without light. Any error in HSE06's gap passes into these energies. This capture is at the level (−1/−2), 0.65 eV above the valence-band top and 1.18 eV below the conduction-band bottom. That isn't among the levels above, since the state at a charge of −1 misses being stable by 0.11 eV where it comes nearest. In that state the hole traps itself. 32% of its orbital is on one As, with 23% on one O and 23% on another As nearby. The first As's 9 bonds to Sr, of 3.16 to 3.43 Å, change by between −0.17 and +0.46 Å. The As moves 0.31 Å relative to those neighbours. Of the atoms that hold it, two As close from 4.43 to 3.81 Å.", "No run was made at a positive charge, since the search stops where PBEsol shows no level of the defect's own for more holes, so such a state isn't ruled out.", "With the Fermi level at the valence-band top, the formation energy is 2.74 eV at a charge of −1. By these runs that charge is never stable.", "O₂ is taken as no richer than at 1000 K and 1 bar, and all else is at 0 K. With the Fermi level less than 0.14 eV below the conduction-band bottom its energy is below zero, so it would form until it had pushed the Fermi level back."]}, "run_times": {"this_property": ["Our DFT code, r²SCAN single point, 2 runs (7 atoms): 6 s (75 k-points) and 7 s (243 k-points) on 4 vCPUs (AMD EPYC).", "Our DFT code, r²SCAN single point with band energies, 2 runs (7 atoms, 75 k-points): 6 s (bands at 6 k-points) and 13 s (bands at 39 k-points) on 4 vCPUs (AMD EPYC).", "Our DFT code, HSE06 single point with band energies (7 atoms, 75 k-points, bands at 1 k-point): 24 s on 16 vCPUs (AMD EPYC).", "Our DFT code, r²SCAN single point with band energies (7 atoms, 147 k-points, bands at 4 k-points): 8 s on 4 vCPUs (AMD EPYC).", "Our DFT code, r²SCAN DFPT Γ-point phonons, permittivity and Born charges with their ground state (7 atoms, 72 k-points, further k-points of its own for the field's response): 18 s on 16 vCPUs (AMD EPYC).", "Our DFT code, r²SCAN DFPT Γ-point phonons with their ground state (7 atoms, 392 k-points): 32 s on 16 vCPUs (AMD EPYC).", "pydefect, finite-size charge corrections, 13 runs: 2 to 4 s each on 4 vCPUs (AMD EPYC), summing to 38 s.", "Our DFT code, r²SCAN+rVV10 single point, 5 runs (1 k-point): from 33 s (56 atoms) to 2.4 min (57 atoms, spin-polarised, charged cell) on 4 vCPUs (Intel Xeon), summing to 7.1 min.", "Our DFT code, r²SCAN+rVV10 single point with band energies, 2 runs (7 atoms, 147 k-points): 18 s (bands at 18 k-points) and 19 s (bands at 4 k-points) on 4 vCPUs (Intel Xeon).", "Its runs, timed or not, include those on the perfect crystal, and any on an element, but not those behind its hull of competing phases."]}}